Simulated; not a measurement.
{"formula": "Rb4KU3O12", "space_group": "Im-3m", "property": "band gap", "method": {"name": "HSE06, without phonons or spin–orbit coupling", "program": "dft", "known_error": "In our tests HSE06 and r²SCAN disagreed on which magnets are half-metals, as on Co₂MnSi and Co₂FeSi, and we have no test of one spin's gap against measurement."}, "notes": ["HSE06 exaggerates a metal's splitting of the spins, and can make a half-metal of one that really has no such gap, or no moments.", "The calculation keeps the crystal's symmetry, so it could miss a gap that needs orbitals or charges to order, or atoms to pair.", "The remaining notes are on the crystal's structure and ground state.", "Without a U, r²SCAN can turn an insulating oxide or halide with moments into a metal.", "r²SCAN can give a metal moments that are too large, or that the real one lacks, and can choose the wrong order."], "caution": "The crystal's structure or ground state is in some doubt; see the notes after the results.", "values": {"band_gap_eV": 0.0, "gap_of_one_spin_eV": 4.21, "sizes_of_the_largest_moments_within_atomic_spheres_μB": {"O": 0.14}}, "structure": {"cell": {"a": 8.85}, "sites": [["Rb", "8c", 0.25, 0.25, 0.25], ["K", "2a", 0, 0, 0], ["U", "6b", 0, 0.5, 0.5], ["O", "12d", 0.25, 0, 0.5], ["O", "12e", 0.2884, 0, 0]], "relaxed_in": "r²SCAN", "starting_structure": "a calculated one from the Alexandria database"}, "ground_state": {"method": "r²SCAN", "program": "dft", "energy_above_hull_meV_per_atom": 30, "band_gap_eV": 0.0, "band_gap_with_spin_orbit_eV": 0.0, "magnetic_order": "ferromagnetic"}, "notes_on_the_results": {"notes": ["It is a half-metal in HSE06: the majority spin has a gap of 4.21 eV, with the Fermi level about 0.4 eV above the gap's lower edge.", "In r²SCAN it is a half-metal too.", "The remaining notes are on the crystal's structure and ground state.", "The ground state's Fermi level lies less than 0.1 eV below a gap of about 2.3 eV, with 1 hole between them for every 20 atoms. A functional without exact exchange, or a high symmetry, can spread out a carrier that the real crystal traps.", "The moments vanish in a run with spin–orbit coupling, so the magnetic order that is given may exist only without it."]}, "run_times": {"this_property": ["HSE06 single point with band energies (20 atoms, 4×4×4 k-mesh, bands at 3 k-points, spin-polarised): 4.3 min on 16 vCPUs (Intel Xeon).", "PBEsol+U single point, 2 runs (20 atoms, 2×2×2 k-mesh, spin-polarised): 20 to 26 s each on 4 vCPUs (Intel Xeon).", "HSE06 single point (20 atoms, 4×4×4 k-mesh, spin-polarised): 3.0 min on 16 vCPUs (Intel Xeon).", "Together these used 2.0 vCPU-hours."]}}